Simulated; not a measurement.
{"formula": "Eu6TeO12", "space_group": "R-3", "property": "magnetic ground state among collinear orders", "method": {"name": "r²SCAN", "program": "dft", "known_error": "On compounds whose moments are Eu's in our tests, it told rightly whether a magnet has a net moment or is an antiferromagnet in 40 of 65, gave a net moment to 25 of the 51 antiferromagnets, and gave moments to all 6 that have no magnetic order. Its competing phases and elements may have used any of our builds. Put on one zero, their energies agreed within 0.13 meV per atom in nine of ten, but about one magnetic run in fifty ended in another state."}, "notes": ["The moments are spins alone, and a site's is that within a sphere whose radius is about 0.4 of its atom's shortest bond.", "A label such as O1 counts that element's sites, in the structure's order.", "The values with spin–orbit coupling rest on a further run, with no atom moved and the spins started along c. All the others leave it out.", "r²SCAN puts Eu's filled 4f levels too high, which narrows the gap of a compound of divalent Eu or closes it, and its volume can be 5% too small. It also binds trivalent Eu too weakly, by about 0.6 eV for each Eu atom beyond its usual error, in our test against measurement.", "Beside the open 4f shell of trivalent Ce, Eu or Yb, the gap in r²SCAN usually opens at the 4f levels, and was 4 to 8 times too narrow in our tests on five oxides."], "caution": "Some of these results are doubtful; see the notes after them.", "structure": {"cell": {"a": 9.94, "c": 9.584}, "sites": [["Eu", "18f", 0.0459, 0.2556, 0.6495], ["Te", "3a", 0, 0, 0], ["O", "18f", 0.0325, 0.2262, 0.4023], ["O", "18f", 0.0443, 0.1834, 0.8914]], "relaxed_in": "r²SCAN", "starting_structure": "a guess, made by putting other elements into another crystal's structure, and relaxing or resizing it with learned potentials"}, "values": {"magnetic_order": "ferromagnetic", "kind_of_order_is_decided_in_this_method": true, "net_moment_μB_per_formula_unit": 36.0, "magnetisation_T": 1.53, "site_moments_μB": {"Eu": 5.95, "O1": -0.15}, "with_spin_orbit": {"sizes_of_spin_moments_μB": {"Eu": 5.91, "O": {"from": 0.03, "to": 0.15}}, "net_spin_moment_μB_per_formula_unit": 35.86}, "without_it_on_the_same_k_points": {"sizes_of_spin_moments_μB": {"Eu": 5.94, "O": {"from": 0.03, "to": 0.15}}, "net_spin_moment_μB_per_formula_unit": 36.0}, "list_of_orders": [{"order": "parallel spins", "energy_meV_per_magnetic_atom": 0}, {"order": "spins opposed in none of the Eu–Eu pairs at 3.65 Å, 2/5 at 3.70 Å and none at 4.06 Å", "energy_meV_per_magnetic_atom": 5.3}, {"order": "spins opposed in none of the Eu–Eu pairs at 3.65 Å, 2/5 at 3.70 Å and 2/3 at 4.06 Å", "energy_meV_per_magnetic_atom": 6.6}, {"order": "spins opposed in none of the Eu–Eu pairs at 3.65 Å, 4/5 at 3.70 Å and none at 4.06 Å", "energy_meV_per_magnetic_atom": 10.0}, {"order": "spins opposed in all of the Eu–Eu pairs at 3.65 Å, 3/5 at 3.70 Å and none at 4.06 Å", "energy_meV_per_magnetic_atom": 19.2}]}, "ground_state": {"method": "r²SCAN", "program": "dft", "energy_above_hull_meV_per_atom": 0}, "notes_on_the_results": {"notes": ["By their coarse meshes of k-points, the list's energies can be several meV off.", "Its Eu has a moment of about 6 μB, which marks it as trivalent, or nearly so. The real trivalent ion has no moment in its ground state, since its orbital moment, which is left out here, cancels its spin. r²SCAN also puts its one empty majority-spin 4f level at or just above the Fermi level, which closes any real gap or makes it far too narrow.", "This is the lowest state found from ten collinear starts. The list's distances and energies, per Eu, are from rougher runs with fewer k-points, on the structure relaxed from parallel spins. With the full k-points, and relaxed only where that promised a gain, the best other state of short period (spins opposed in none of the pairs at 3.65 Å, 2/5 at 3.70 Å and 2/3 at 4.06 Å) lies 6.6 meV per Eu higher. An order that turns over less often, as with two layers up and two down, or unevenly, as with one spin in four, lies closer to parallel spins, at +5.3 meV per Eu with the full k-points, but isn't counted as the best other state. The list leaves out further states, from +11.0 up."]}}